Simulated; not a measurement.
{"formula": "Ba2Mg4AuGe3", "space_group": "P-4m2", "property": "Bader charges", "method": {"name": "r²SCAN, with Bader's analysis of the density", "program": "our DFT code", "known_error": "In our tests on over 100 crystals, our DFT code's and VASP's mean charges of an element differed by 0.01 e in the median, and by about 0.3 e at most, in perchlorates, where our DFT code's match a calculation with all the electrons."}, "notes": ["Sites are numbered by element in the order of the structure's list, and are given only where an element's atoms differ by 0.05 e or more.", "A Bader charge is not an oxidation state: in a salt it's usually smaller, and in an alloy it also counts how the atoms share the space.", "Our own script averages the atoms' charges, and gives any maximum of the density on a bond between two like atoms of a non-metal or metalloid to those atoms.", "Electrons between the atoms, as in an electride, count as an atom's unless the density has a maximum there.", "The values leave out spin–orbit coupling."], "structure": {"cell": {"a": 4.78, "c": 10.917}, "sites": [["Ba", "2g", 0, 0.5, 0.2564], ["Mg", "1a", 0, 0, 0], ["Mg", "1b", 0.5, 0.5, 0], ["Mg", "2g", 0, 0.5, 0.6188], ["Au", "1c", 0.5, 0.5, 0.5], ["Ge", "1d", 0, 0, 0.5], ["Ge", "2g", 0, 0.5, 0.8651]], "relaxed_in": "r²SCAN", "starting_structure": "a calculated one from the Alexandria database"}, "values": {"mean_charges_e": {"Ba": 1.23, "Mg": 1.5, "Au": -1.5, "Ge": -2.31}, "charges_of_unlike_sites_e": {"Ge1": -1.64, "Ge2": -2.65}, "mean_basin_volumes_Å3": {"Ba": 28.2, "Mg": 7.5, "Au": 34.3, "Ge": 42.9}}, "ground_state": {"method": "r²SCAN", "program": "our DFT code", "energy_above_hull_meV_per_atom": 38, "magnetic_order": "none"}, "run_times": {"this_property": ["Our DFT code, r²SCAN single point with Bader charges (10 atoms, 384 k-points): 35 s on 4 vCPUs (AMD EPYC)."]}}